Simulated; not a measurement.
{"formula": "Ag2PdF8", "space_group": "C2/m", "property": "band gap", "method": {"name": "HSE06, without phonons or spin–orbit coupling", "program": "dft", "known_error": "We have no test on such magnets, and in our tests on 44 magnetic insulators of 3d metals HSE06 missed the measured gap by 0.7 eV on average."}, "notes": ["Whether the gap is direct is judged in the zone of the magnetic cell, which is twice as large as the crystal's primitive cell and folds its bands.", "The remaining notes are on the crystal's structure and ground state.", "r²SCAN can choose the wrong magnetic order, or give one to a crystal that really has none."], "structure": {"cell": {"a": 9.01, "b": 7.105, "c": 4.659, "beta": 96.83}, "sites": [["Ag", "4i", 0.3582, 0, 0.7309], ["Pd", "2a", 0, 0, 0], ["F", "4i", 0.1259, 0, 0.6941], ["F", "4i", 0.4159, 0, 0.2476], ["F", "8j", 0.1302, 0.1877, 0.1932]], "relaxed_in": "r²SCAN", "starting_structure": "a calculated one from the Alexandria database"}, "values": {"band_gap_eV": 2.1, "gap_type": "indirect", "least_direct_gap_eV": 2.43, "sizes_of_the_largest_moments_within_atomic_spheres_μB": {"Ag": 0.59, "F": 0.14}}, "ground_state": {"method": "r²SCAN", "program": "dft", "energy_above_hull_meV_per_atom": 37, "band_gap_eV": 0.56, "magnetic_order": "antiferromagnetic"}, "run_times": {"this_property": ["HSE06 single point with band energies (22 atoms, 30 k-points, bands at 9 k-points, spin-polarised): 57 s on 16 vCPUs (AMD EPYC)."]}}